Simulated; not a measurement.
{"formula": "CsRbGeO2S", "space_group": "C2/m", "property": "band gap", "method": {"name": "HSE06, without phonons or spin–orbit coupling, but for the values that name the coupling", "program": "dft", "known_error": "In our tests on crystals other than halides to which it gave 4 to 6 eV, HSE06 missed 14 measured band gaps by 0.4 eV on average, nearly always too narrow, and 28 edges of absorption by as much, either way."}, "notes": ["Coordinates of k are in the reciprocal axes of the conventional cell."], "structure": {"cell": {"a": 12.363, "b": 6.571, "c": 9.297, "beta": 128.01}, "sites": [["Cs", "4i", 0.2475, 0, 0.8606], ["Rb", "4i", 0.4432, 0, 0.6326], ["Ge", "4i", 0.116, 0, 0.1723], ["O", "4g", 0, 0.1946, 0], ["O", "4i", 0.2743, 0, 0.2208], ["S", "4i", 0.1065, 0, 0.3963]], "relaxed_in": "r²SCAN", "starting_structure": "a calculated one from the Open Quantum Materials Database"}, "values": {"band_gap_eV": 4.1, "gap_type": "indirect", "valence_top_at": "zone-boundary point k = (1, 0, 0)", "conduction_bottom_at": "Γ", "least_direct_gap_eV": 4.3, "least_direct_gap_at": "Γ", "band_gap_with_spin_orbit_eV": 4.1}, "ground_state": {"method": "r²SCAN", "program": "dft", "energy_above_hull_meV_per_atom": 23, "band_gap_eV": 3.43, "magnetic_order": "none"}, "notes_on_the_results": {"notes": ["Spin–orbit coupling doesn't change the gap in r²SCAN on this structure, and so is taken not to change HSE06's."]}, "run_times": {"this_property": ["HSE06 single point with band energies (12 atoms, 18 k-points, bands at 5 k-points): 15 s on 16 vCPUs (Intel Xeon).", "r²SCAN+SOC single point with band energies (12 atoms, 36 k-points, with a search for the band edges over many further k-points): 18 s on 16 vCPUs (Intel Xeon).", "Together these used 8.8 vCPU-minutes.", "Of these, the runs added for a study of the band edges with spin–orbit coupling (methods run: r²SCAN+SOC) used 4.8 vCPU-minutes.", "A calculation may also rest on runs that weren't added for it."]}}